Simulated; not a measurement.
{"material": "perovskite SrTiO₃ with 5 Sn for Ti in 8 formula units, with its cations in a quasi-random order, stress-free", "wanted": "its permittivity, soft modes and gap, as a capacitor's dielectric", "series": ["perovskite SrTiO₃ with 5 M for Ti in 8 formula units, with its cations in a quasi-random order, stress-free: M changes", "perovskite SrTiO₃ with n times 1 Sn for Ti, with its cations in a quasi-random order, stress-free: the share changes", "perovskite ATiO₃ with 5 Sn for Ti in 8 formula units, with its cations in a quasi-random order, stress-free: A changes"], "method": "Plane-wave PAW DFT in VASP 6.6.1 (a patched build, r10), at 0 K and without spin, in a neutral periodic cell, Sr₈Ti₃Sn₅O₂₄. It has a cutoff of 600 eV, mostly the GW potentials, a correction for Pulay stress, and 8 k-points, moved a quarter of a step off Γ. Its cations' order is the one in that cell whose pair correlations are nearest to a random alloy's. The learned potential PET-MAD searched for distortions from 34 shaken starts, and PBEsol relaxed its lowest 3 minima and went on from the lowest. As the cell repeats, its remaining Ti atoms form endless sheets of sites under 4 Å apart. Each functional relaxed the atoms and the lattice itself, and went on downhill wherever a vibration at Γ was unstable, alone or with a strain, whose stiffness was taken from the learned potential. So only distortions with this cell's period were tried. Force constants are by central differences: along all 117 directions in PBEsol, and along the soft and polar ones (30 in r²SCAN+rVV10 and 26 in the LDA) in the others, with PBEsol's between the rest. Optical permittivities and Born charges are by perturbation theory, which VASP doesn't have for meta-GGAs. So each permittivity that is labelled r²SCAN+rVV10 has that functional's structure and forces, but PBEsol's optical part and Born charges on that structure. For fields of 1 MV/cm, the atoms are relaxed at fixed strain under the field's forces on their zero-field Born charges, with the symmetry that the field leaves. Gaps are on a finer mesh through Γ. A hybrid's is for the r²SCAN+rVV10 structure, as PBEsol's gap there plus the hybrid's change from it on a coarse mesh. The dielectric-dependent hybrid is PBE0 with its share of exact exchange set to 1 over PBEsol's mean optical permittivity there.", "definitions": "Permittivities are relative and at fixed strain, for one domain with classical ions at 0 K, and have no part from moving walls, hopping defects or carriers. a, b and c are the conventional axes of the ideal perovskite structure, as this cell deforms them. Where it shears them, values along a, b and c are along the three perpendicular directions that lie nearest to them. A mean is a third of the trace. A numerical range is for every force constant being 0.1 eV/Å² stiffer or softer, and a permittivity is given as over a value where a direction that carries a dipole is too flat to resolve. The permittivity between two fields is the change in electric displacement over the change in field, each applied to the relaxed cell. An axis's soft mode is the lowest transverse vibration that gives at least a tenth of the ions' permittivity along it, or else the one that gives most. Where several give about a tenth, a slight change in the forces can change which that is. A negative frequency is an imaginary one. A polar distortion is one that allows a polarisation which the ions on their ideal sites wouldn't, and may be only a dopant's off-centring. Shifts are from the nearest ideal sites, less the anions' mean shift. Their polarisation has no part from the electrons, and includes that of the atoms that move around a dopant or vacancy, which isn't ferroelectricity. Space groups hold within 0.012 Å, and coordinations are Hoppe's effective ones. A cell's framework is the bonds of the cations on Ti's sites, up to 1.3 times each one's mean length. The cell counts as its phase while it keeps most of the ideal framework's bonds, gains few others, and keeps roughly its shape, so it may be tilted, distorted, or rebuilt around a dopant.", "known_errors": ["Against measurements, where the first method is judged by marks that were set beforehand. In these checks alone, a cell with any polar distortion counts as having a 1/ε of 0, since none of the measured crystals is ferroelectric.", "1/ε of zirconates, hafnates, scandates and like perovskites at room temperature, in r²SCAN+rVV10, PBEsol and the LDA: 22 values are off by a mean 10%, 13% and 11%, or with signs −2.5%, −8% and −2.3% (mark 20%). That passes.", "1/ε between undoped oxides or their axes, in r²SCAN+rVV10, PBEsol and the LDA: 20 changes are off by 23%, 24% and 26% of their mean size (mark 50%); the sign is right in 20, 20 and 20 of 20 (mark 80%). That passes. Scored again afterwards, with each polar cell's own permittivity: 20 changes are off by 24%, 26% and 26% of their mean size; the sign is right in 20, 19 and 20 of 20.", "1/ε with doping or alloying, in rutile, perovskites and MgO, where Al in rutile has only a sign, in r²SCAN+rVV10, PBEsol and the LDA: 7 changes are off by 132%, 122% and 136% of their mean size (mark 50%); the sign is right in 8, 5 and 7 of 10 (mark 80%). That misses. Scored again afterwards, with each polar cell's own permittivity: 7 changes are off by 62%, 72% and 63% of their mean size; the sign is right in 8, 6 and 7 of 10.", "The permittivity in a field has no check against measurements for such oxides.", "Undoped oxides' soft modes at room temperature, in r²SCAN+rVV10, PBEsol and the LDA: 11 values are off by a mean 17%, 27% and 15%, or with signs −14%, −27% and −9% (mark 15%). That misses.", "Undoped oxides' lattice constants at room temperature, in r²SCAN+rVV10, PBEsol and the LDA: 12 values are off by a mean 0.2%, 0.3% and 1.2%, or with signs −0.2%, −0.3% and −1.2% (mark 0.5%). That passes.", "Undoped oxides' optical permittivity, which for the first method is PBEsol's on its structure, in r²SCAN+rVV10, PBEsol and the LDA: 7 values are off by a mean 15%, 16% and 15%, or with signs 15%, 16% and 15% (mark 10%). That misses.", "Undoped oxides' gaps, mostly optical ones, in HSE06, the dielectric-dependent hybrid, r²SCAN+rVV10, PBEsol and the LDA: 18 values are off by a mean 8%, 6%, 29%, 42% and 40%, or with signs −2.6%, 3.0%, −29%, −42% and −40% (mark 10%); 11 changes are off by 38%, 20%, 38%, 48% and 43% of their mean size (mark 50%); the sign is right in 10, 11, 10, 9 and 10 of 11 (mark 80%). That passes.", "Undoped SrTiO₃ is slightly ferroelectric here in r²SCAN+rVV10 and PBEsol, but not in the LDA, so a change that undoes this can raise its permittivity. The real crystal isn't polar even when cold, because of its ions' quantum motion, which is left out here.", "A ferroelectric cell's permittivity is that of one frozen domain. So a dopant or strain that makes it more polar can lower it here, and yet raise it at room temperature, by bringing the Curie point nearer. No such permittivity has a check against measurements.", "A finer k-mesh moved a soft mode's force constant by up to 0.1 eV/Å² in rutile, anatase and SrTiO₃, which is about 3% of a permittivity of 100, and 30% of one of 1,000. Equivalent axes can differ by as much. Four cases were repeated whole on finer meshes, which moved their gaps by under 1%.", "In the first 63 repeats in Quantum ESPRESSO, with other potentials, PBEsol's 1/ε differed by a median 3%. Soft crystals differed more: KTaO₃'s permittivity was about 330 here and 2,500 there, and BaO's 109 and 75.", "A doped cell is one arrangement, and not an average over them. So the arrangement, and the cell's shape, can decide the sign of a change, and of a trend with the share.", "The learned potential slightly favours polar forms. Of the first 135 cells that were searched again from another seed, two ended lower, by 1 and 4 meV per formula unit. "], "doubts": ["Some of these results are doubtful; see the notes after them."], "static_permittivity_along_a_b_c": {"r²SCAN+rVV10": [26.7, 35.2, 36.1], "PBEsol": [28.0, 31.6, 31.9], "LDA": [25.9, 41.1, 41.8]}, "mean_static_permittivity": {"r²SCAN+rVV10": 32.7, "PBEsol": 30.5, "LDA": 36.3}, "principal_static_permittivities": {"r²SCAN+rVV10": [25.1, 34.9, 38.0], "PBEsol": [25.8, 31.3, 34.4], "LDA": [25.1, 40.5, 43.2]}, "optical_permittivity_along_a_b_c": {"PBEsol on the r²SCAN+rVV10 structure": [4.85, 4.82, 4.82], "PBEsol": [4.87, 4.81, 4.81], "LDA": [4.83, 4.81, 4.82]}, "along c (the most polarisable axis in PBEsol)": {"static_permittivity's_numerical_range": {"r²SCAN+rVV10": [35.0, 37.3], "PBEsol": [31.1, 32.9], "LDA": [40.4, 43.4]}, "permittivity_between_fields_of_±1_MV_per_cm": {"r²SCAN+rVV10": 94.1, "PBEsol": 33.4, "LDA": 86.2}, "polarisation_gained_in_each_field_uC_per_cm2": {"r²SCAN+rVV10": [2.79, 13.7], "PBEsol": [2.58, 3.15], "LDA": [2.98, 12.1]}, "energy_stored_in_each_field_J_per_cm3": {"r²SCAN+rVV10": [1.35, 2.37], "PBEsol": [1.27, 1.67], "LDA": [1.4, 3.13]}}, "soft_mode_along_a_b_c_per_cm": {"r²SCAN+rVV10": [241, 218, 95], "PBEsol": [225, 125, 226], "LDA": [236, 128, 213]}, "its_share_of_the_ions'_permittivity": {"r²SCAN+rVV10": [0.14, 0.19, 0.11], "PBEsol": [0.12, 0.11, 0.08], "LDA": [0.15, 0.12, 0.19]}, "the_cell's_lowest_and_highest_optical_vibration_per_cm": {"PBEsol": [59, 767]}, "gap_eV": {"r²SCAN+rVV10": 3.18, "PBEsol": 2.86, "LDA": 2.79, "HSE06": 4.38, "dielectric-dependent hybrid": 4.73}, "dielectric-dependent_hybrid's_share_of_exact_exchange": 0.207, "space_group": {"r²SCAN+rVV10": "P1, with a polar distortion", "PBEsol": "P1, with a polar distortion", "LDA": "P1, with a polar distortion"}, "a_b_c_A": {"r²SCAN+rVV10": [3.996, 3.978, 3.984], "PBEsol": [3.994, 3.981, 3.99], "LDA": [3.96, 3.939, 3.949]}, "angles_deg": {"r²SCAN+rVV10": [89.8, 90.2, 89.8], "PBEsol": [89.9, 90.1, 89.9], "LDA": [89.8, 90.2, 89.9]}, "volume_per_formula_unit_A3": {"r²SCAN+rVV10": 63.33, "PBEsol": 63.43, "LDA": 61.59}, "mean_polar_shift_of_Ti_along_a_b_c_A": {"r²SCAN+rVV10": [0.002, -0.057, 0.056], "PBEsol": [0.0, -0.068, 0.065], "LDA": [0.0, -0.047, 0.045]}, "polarisation_of_the_ions'_shifts_by_formal_charges_uC_per_cm2": {"r²SCAN+rVV10": 5.3, "PBEsol": 5.9, "LDA": 4.2}, "mean_angle_at_the_anions_that_join_octahedra_deg": {"r²SCAN+rVV10": 163.8, "PBEsol": 161.1, "LDA": 161.0}, "what_explains_them_in_r²SCAN+rVV10": {"by_element": {"Sr": {"mean_bond_A": 2.717, "shortest_bond_A": 2.485, "coordination": 9.8, "largest_shift_A": 0.14, "mean_PBEsol_born_charge_along_a_b_c_e": [2.58, 2.51, 2.54]}, "Ti": {"mean_bond_A": 1.955, "shortest_bond_A": 1.884, "coordination": 5.7, "largest_shift_A": 0.11, "mean_PBEsol_born_charge_along_a_b_c_e": [5.79, 6.24, 6.23]}, "Sn": {"mean_bond_A": 2.045, "shortest_bond_A": 2.021, "coordination": 6.0, "largest_shift_A": 0.02, "mean_PBEsol_born_charge_along_a_b_c_e": [4.77, 4.42, 4.42]}, "O": {"largest_shift_A": 0.47, "mean_PBEsol_born_charge_along_a_b_c_e": [-2.58, -2.54, -2.55]}}, "framework's_bonds": {"ideal": 48, "lost": 0, "new": 0}, "valence_edge": {"over_the_mean_potential_at_the_oxygen_cores_eV": 121.95, "elements'_shares": {"O": 0.97}}, "conduction_edge": {"over_the_mean_potential_at_the_oxygen_cores_eV": 125.12, "elements'_shares": {"Ti": 0.87, "O": 0.1}}}, "changes": {"from": "perovskite SrTiO₃, stress-free", "1000 over the mean static permittivity": {"r²SCAN+rVV10": 29.1, "PBEsol": 29.7, "LDA": 26.1, "methods_agree_on_the_sign": "yes"}, "the permittivity between fields of ±1 MV/cm along the most polarisable axis": {"r²SCAN+rVV10": -144.9, "PBEsol": -233.6, "LDA": -108.8, "methods_agree_on_the_sign": "yes"}, "the gap, in eV": {"r²SCAN+rVV10": 0.8, "PBEsol": 0.74, "LDA": 0.81, "HSE06": 0.89, "dielectric-dependent hybrid": 1.31, "methods_agree_on_the_sign": "yes"}}, "r²SCAN+rVV10_structure": {"cell_A": [[7.992, 0.013, -0.017], [0.013, 7.955, 0.014], [-0.017, 0.014, 7.969]], "fractional_positions": {"Sr": "0.0034 0.0004 0.9984; 0.0105 0.9961 0.4904; 0.0120 0.5056 0.0051; 0.0143 0.5039 0.5007; 0.4862 0.9929 0.0020; 0.4888 0.9920 0.4973; 0.4898 0.5005 0.0128; 0.4979 0.4979 0.5044", "Ti": "0.2505 0.2409 0.2497; 0.2499 0.7418 0.2588; 0.2500 0.7494 0.7590", "Sn": "0.2499 0.2500 0.7498; 0.7499 0.2504 0.2504; 0.7499 0.2497 0.7504; 0.7503 0.7506 0.2495; 0.7500 0.7496 0.7498", "O": "0.2754 0.2602 0.0060; 0.0075 0.2365 0.2248; 0.2639 0.0037 0.2414; 0.2240 0.2429 0.4930; 0.0010 0.2840 0.7804; 0.2198 0.9938 0.7576; 0.2497 0.7426 0.9964; 0.0078 0.7674 0.2488; 0.2363 0.5054 0.2561; 0.2506 0.7597 0.4948; 0.0076 0.7185 0.7483; 0.2793 0.5067 0.7385; 0.7236 0.2001 0.0010; 0.4923 0.2684 0.2744; 0.7369 0.0001 0.3017; 0.7756 0.3003 0.4997; 0.4987 0.2167 0.7188; 0.7858 0.9994 0.7049; 0.7522 0.8007 0.9997; 0.4925 0.7386 0.2455; 0.7630 0.5011 0.1983; 0.7481 0.7000 0.4990; 0.4922 0.7812 0.7479; 0.7129 0.5003 0.7947"}}, "notes_on_the_results": {"doubts": ["In r²SCAN+rVV10 and the LDA a field of 1 MV/cm seems to switch the cell to another polarisation or form, which may even lie slightly lower, so the permittivity between the fields includes that jump, and may not be reversible.", "In r²SCAN+rVV10, PBEsol and the LDA the cell is polar, so its permittivity may be a frozen ferroelectric's, and far from that at room temperature.", "In r²SCAN+rVV10 a vibration is so flat that the space group, and the directions of any tilts or polarisation, aren't settled."]}, "run_times": ["a search with the learned potential PET-MAD, 3 runs (20 to 40 atoms): 63 to 206 s each on 16 vCPUs (AMD EPYC, Intel Xeon).", "PBEsol relaxation in VASP, 5 runs (40 atoms): 401 to 1,274 s each on 32 vCPUs (AMD EPYC, Intel Xeon).", "PBEsol forces on displaced atoms in VASP, 13 runs (40 atoms): 1,748 to 3,113 s each on 32 vCPUs (AMD EPYC).", "r²SCAN+rVV10 relaxation in VASP, 3 runs (40 atoms): 1,149 to 1,996 s each on 32 vCPUs (AMD EPYC, Intel Xeon).", "PBEsol permittivity and Born charges by perturbation theory in VASP, 2 runs (40 atoms): 1,682 to 3,108 s each on 32 vCPUs (AMD EPYC, Intel Xeon).", "r²SCAN+rVV10 forces on displaced atoms in VASP, 13 runs (40 atoms): 728 to 1,720 s each on 32 vCPUs (AMD EPYC, Intel Xeon).", "r²SCAN+rVV10 relaxation under constant forces in VASP, 8 runs (40 atoms): 913 to 1,526 s each on 32 vCPUs (AMD EPYC, Intel Xeon).", "r²SCAN+rVV10 levels on a fine mesh in VASP (40 atoms): 783 s on 32 vCPUs (Intel Xeon).", "PBEsol relaxation under constant forces in VASP, 2 runs (40 atoms): 413 to 602 s each on 32 vCPUs (AMD EPYC).", "PBEsol levels on a fine mesh in VASP, 2 runs (40 atoms): 482 to 795 s each on 32 vCPUs (AMD EPYC, Intel Xeon).", "LDA relaxation in VASP (40 atoms): 386 s on 32 vCPUs (Intel Xeon).", "LDA forces on displaced atoms in VASP, 5 runs (40 atoms): 218 to 2,286 s each on 32 vCPUs (AMD EPYC, Intel Xeon).", "LDA permittivity and Born charges by perturbation theory in VASP (40 atoms): 2,491 s on 32 vCPUs (AMD EPYC).", "LDA relaxation under constant forces in VASP, 2 runs (40 atoms): 302 to 795 s each on 32 vCPUs (Intel Xeon).", "LDA levels on a fine mesh in VASP (40 atoms): 753 s on 32 vCPUs (AMD EPYC).", "HSE06 single point in VASP, 3 runs (20 to 40 atoms): 371 to 1,167 s each on 32 vCPUs (AMD EPYC, Intel Xeon).", "dielectric-dependent hybrid single point in VASP (40 atoms): 1,223 s on 32 vCPUs (AMD EPYC).", "PBEsol relaxation in VASP, 4 runs (20 atoms): 125 to 316 s each on 16 vCPUs (AMD EPYC, Intel Xeon).", "PBEsol forces on displaced atoms in VASP, 4 runs (20 atoms): 845 to 1,289 s each on 16 vCPUs (AMD EPYC).", "r²SCAN+rVV10 relaxation in VASP, 3 runs (20 atoms): 293 to 1,237 s each on 16 vCPUs (AMD EPYC).", "PBEsol permittivity and Born charges by perturbation theory in VASP, 2 runs (20 atoms): 1,308 to 2,349 s each on 16 vCPUs (AMD EPYC).", "r²SCAN+rVV10 forces on displaced atoms in VASP, 6 runs (20 atoms): 593 to 982 s each on 16 vCPUs (AMD EPYC).", "LDA relaxation in VASP, 2 runs (20 atoms): 261 to 856 s each on 16 vCPUs (AMD EPYC).", "LDA forces on displaced atoms in VASP, 4 runs (20 atoms): 135 to 669 s each on 16 vCPUs (AMD EPYC).", "PBEsol levels on a fine mesh in VASP, 2 runs (20 atoms): 176 to 277 s each on 16 vCPUs (AMD EPYC)."]}